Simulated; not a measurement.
{"formula": "La3NbO7", "space_group": "C222_1", "property": "refractive index and optical absorption", "method": {"name": "r²SCAN by independent particles, moved to HSE06's gap, without excitons, local fields, phonons or spin–orbit coupling", "program": "dft", "known_error": "In our tests on 54 crystals with direct gaps over 1.2 eV, it missed the refractive index measured below the gap by 3% on average, while Abbe numbers were about a quarter too high, and absorption near the edge was often only half the measured."}, "notes": ["r²SCAN misplaces the f levels of La, so the transitions from or to them are unreliable.", "The onsets share the error of HSE06's gap. In our tests on 35 oxides of early transition metals to which it gave over 4 eV, HSE06's gap was always wider than the measured one, mostly an edge of absorption, by 1.0 eV on average.", "Coordinates of k are in the reciprocal axes of the conventional cell.", "The remaining notes are on the crystal's structure and ground state.", "In a wide-gap oxide of Ti, V, Nb, Ta, Mo or W, the gap in r²SCAN is typically 0 to 15% below the measured edge of absorption, by our tests."], "values": {"refractive_index_at_long_wavelengths": 2.08, "electronic_permittivity": 4.31, "refractive_index_at_589_nm": 2.13, "refractive_index_at_589_nm_by_polarisation": {"along a": 2.13, "along b": 2.14, "along c": 2.1}, "birefringence_at_long_wavelengths": 0.039, "birefringence_at_589_nm": 0.044, "abbe_number": 31, "onset_of_direct_absorption_at_1_per_μm_eV": 4.84, "onset_above_band_gap_eV": 0.34, "onset_of_direct_absorption_at_10_per_μm_eV": 5.01, "direct_absorption_at_589_nm_per_μm": 0, "efficiency_of_an_ideal_solar_cell_0.5_μm_thick_by_direct_absorption_percent": 0.0}, "structure": {"cell": {"a": 7.774, "b": 11.052, "c": 7.824}, "sites": [["La", "4a", 0.0198, 0, 0], ["La", "8c", 0.2339, 0.2672, 0.7556], ["Nb", "4a", 0.5009, 0, 0], ["O", "4b", 0, 0.1285, 0.25], ["O", "4b", 0, 0.552, 0.25], ["O", "4b", 0, 0.8655, 0.25], ["O", "8c", 0.1779, 0.3772, 0.0333], ["O", "8c", 0.1963, 0.38, 0.478]], "relaxed_in": "r²SCAN", "starting_structure": "a calculated one from the Alexandria database"}, "ground_state": {"method": "r²SCAN", "program": "dft", "energy_above_hull_meV_per_atom": 8, "magnetic_order": "none"}, "notes_on_the_results": {"notes": ["Every transition is moved up by 1.03 eV, which makes the least direct gap 4.67 eV, as in HSE06. The band gap in HSE06 is 4.50 eV, and without phonons nothing is absorbed between the two.", "The transition across r²SCAN's least direct gap, at a point near k = (0.09, 0.32, 0), is forbidden or nearly so: its Kane energy 2|p|²/m is under 0.01 eV. The first transition at that point whose mean Kane energy is 1 eV or more lies 0.46 eV higher.", "Some polarisation reaches 1 per μm at 4.72 eV, and at 4.88 eV all of them do, a spread of 0.16 eV. By axis, it is first reached at 4.88 eV along a, 4.87 eV along b and 4.72 eV along c.", "Up to 12 eV, the mean ε₂, smoothed, has peaks of 4.4 at 6.1 eV and 5.7 at 10.5 eV.", "The remaining notes are on the crystal's structure and ground state.", "The crystal lies 8 meV per atom above another structure of this formula, a measured one (COD 1001651) in space group Pnma."]}, "run_times": {"this_property": ["HSE06 single point with band energies (22 atoms, 3×3×3 k-mesh, bands at 9 k-points): 38 s on 16 vCPUs (AMD EPYC).", "r²SCAN single point with independent-particle optics, 2 runs (22 atoms, 48 k-points): 45 s (1 k-point for the optics, 122 empty bands) and 8.6 min (152 empty bands) on 4 vCPUs (AMD EPYC).", "Together these used 48 vCPU-minutes."]}}